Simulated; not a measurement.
{"formula": "C9H12CuN4O6", "space_group": "P-1", "property": "orbital make-up of the electronic states", "method": {"name": "r²SCAN+rVV10, with Löwdin's projections of the states", "program": "our DFT code", "known_error": "In our tests on 61 crystals, our DFT code and VASP agreed within 0.05 eV on a centre and 1 point on a share nine times in ten, but another choice of orbitals often changes a share by 10 to 60% of itself, and typically moves a centre by 0.1 eV, or by 0.3 for an early metal's d and 0.7 for a metal's p."}, "notes": ["Our DFT code projects the states on free atoms' orbitals, made orthogonal by Löwdin's method, and our own script averages over energy, so counts and shares are approximate.", "A shell's centre is the mean energy of the middle 80% of its filled states, over all its element's atoms, and its marks are the means around their 10% and 90% points. Its count includes its share of the bonds, so a formally empty shell has one too.", "Energies are from the valence-band top, and states are counted down to −12 eV. A shell may have gaps between its marks, so its centre is a mean and needn't be a level. Weight in a distant band can pull a mark far out, and the centre too.", "The shares of the highest filled and the lowest empty state are means over any states that are degenerate with them. Those within 0.3 eV can differ, since a flatter band nearby can outweigh that state.", "The rest of the states lies in shells that aren't named, such as most elements' outer s, or in no orbital, as between the atoms. Most metals' empty p shells aren't projected on, so their neighbours' counts and shares take in part of that weight.", "The remaining notes are on the crystal's structure and ground state.", "r²SCAN binds monovalent Cu in oxides too weakly against divalent Cu and the metal, by about 0.1 eV for each Cu atom in our test against measurement. So it makes Cu₂O unstable against CuO and Cu, though the real one is stable.", "Without a U, the gap in r²SCAN+rVV10 of a compound with moments on an open d shell can be several times too narrow.", "r²SCAN+rVV10 can choose the wrong magnetic order, or give one to a crystal that really has none."], "caution": "Some of these results are doubtful; see the notes after them.", "values": {"filled_shells": {"Cu 3d": {"electrons_per_atom": 9.3, "centre_eV": -1.96, "lower_mark_eV": -4.4, "upper_mark_eV": -0.4}, "C 2p": {"electrons_per_atom": 2.5, "centre_eV": -5.81, "lower_mark_eV": -10.4, "upper_mark_eV": -0.9}, "O 2p": {"electrons_per_atom": 4.8, "centre_eV": -3.96, "lower_mark_eV": -7.9, "upper_mark_eV": -1.1}, "N 2p": {"electrons_per_atom": 3.4, "centre_eV": -5.54, "lower_mark_eV": -10.5, "upper_mark_eV": -2.0}, "H 1s": {"electrons_per_atom": 0.6, "centre_eV": -6.95, "lower_mark_eV": -10.0, "upper_mark_eV": -4.7}}, "shares_within_0.3_eV_of_the_valence_band_top_percent": {"Cu 3d": 47, "O 2p": 34, "N 2p": 9, "C 2p": 3, "the rest": 7}, "shares_within_0.3_eV_of_the_conduction_band_bottom_percent": {"Cu 3d": 61, "O 2p": 17, "N 2p": 11, "C 2p": 2, "H 1s": 1, "the rest": 8}, "shares_of_the_highest_filled_state_percent": {"O 2p": 44, "Cu 3d": 30, "N 2p": 16, "C 2p": 3, "H 1s": 1, "the rest": 7}, "shares_of_the_lowest_empty_state_percent": {"Cu 3d": 61, "O 2p": 16, "N 2p": 11, "C 2p": 2, "H 1s": 1, "the rest": 9}, "other_spins_edge_below_the_valence_band_top_eV": 0.11, "other_spins_edge_above_the_conduction_band_bottom_eV": 1.38, "top_and_bottom_have_opposite_spins": true}, "structure": {"cell": {"a": 7.769, "b": 9.419, "c": 9.493, "alpha": 116, "beta": 100.87, "gamma": 96.16}, "sites": [["Cu", "2i", 0.1269, 0.2797, 0.0461], ["C", "2i", -0.0168, 0.5143, 0.3079], ["C", "2i", 0.0418, 0.6637, 0.439], ["C", "2i", 0.0708, 0.9389, 0.2626], ["C", "2i", 0.194, 0.8248, 0.1864], ["C", "2i", 0.2737, 0.5707, 0.3579], ["C", "2i", 0.3438, 0.8488, 0.5944], ["C", "2i", 0.3733, 0.8207, 0.8495], ["C", "2i", 0.3947, 0.2042, 0.2556], ["C", "2i", 0.5038, 0.7838, 0.9377], ["O", "2i", 0.0821, 0.0867, 0.8327], ["O", "2i", 0.1216, 0.7133, 0.0405], ["O", "2i", 0.1266, 0.0461, 0.4049], ["O", "2i", 0.2768, 0.4449, 0.9813], ["O", "2i", 0.3488, 0.8469, 0.265], ["O", "2i", 0.3632, 0.2898, 0.6902], ["N", "2i", 0.1289, 0.4573, 0.2584], ["N", "2i", 0.2255, 0.6979, 0.4687], ["N", "2i", 0.3522, 0.2306, 0.1289], ["N", "2i", 0.44, 0.8284, 0.7281], ["H", "2i", 0.026, 0.2488, 0.4886], ["H", "2i", 0.1519, 0.5549, 0.7535], ["H", "2i", 0.2237, 0.5367, 0.9908], ["H", "2i", 0.2438, 0.8463, 0.8632], ["H", "2i", 0.2616, 0.9374, 0.6384], ["H", "2i", 0.3005, 0.3955, 0.8739], ["H", "2i", 0.2818, 0.1934, 0.6003], ["H", "2i", 0.313, 0.2071, 0.3366], ["H", "2i", 0.4098, 0.5685, 0.3484], ["H", "2i", 0.4408, 0.8909, 0.5446], ["H", "2i", 0.4698, 0.2532, 0.7218], ["H", "2i", 0.5044, 0.7682, 0.0435]], "relaxed_in": "r²SCAN+rVV10", "starting_structure": "a measured one from the Crystallography Open Database"}, "ground_state": {"method": "r²SCAN+rVV10", "program": "our DFT code", "energy_above_hull_meV_per_atom": 192, "magnetic_order": "ferromagnetic", "kind_of_order_is_decided_in_this_method": false}, "notes_on_the_results": {"notes": ["What a shell has below the lowest energy that is counted, as in the 2s bands of N, O and F, is left out, so its count can be short. That limit may run through a band here, so the marks and centres of C 2p and N 2p may depend on it.", "The remaining notes are on the crystal's structure and ground state.", "Its volume ends 8% smaller than in the measured structure from which it began. The calculation leaves out thermal and zero-point expansion.", "The magnetic order is undecided, since the lowest states are too close to rank with confidence."]}, "run_times": {"this_property": ["Our DFT code, r²SCAN+rVV10 single point with density of states (64 atoms, 36 k-points, 392-point k-mesh for the density of states, spin-polarised): 5.4 min on 16 vCPUs (AMD EPYC)."]}}